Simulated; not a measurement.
{"formula": "La3CuAl2O9", "space_group": "P-3m1", "property": "band gap", "method": {"name": "HSE06, without phonons or spin–orbit coupling", "program": "dft", "known_error": "In our tests on nine magnetic oxides of copper, HSE06's gap was always wider than the measured one, by 1.4 eV on average."}, "notes": ["Whether the gap is direct is judged in the zone of the magnetic cell, which is twice as large as the crystal's primitive cell and folds its bands.", "The remaining notes are on the crystal's structure and ground state.", "r²SCAN can choose the wrong magnetic order, or give one to a crystal that really has none."], "caution": "The crystal's structure or ground state is in some doubt; see the notes after the results.", "structure": {"cell": {"a": 5.387, "c": 6.606}, "sites": [["La", "1a", 0, 0, 0], ["La", "2d", "1/3", "2/3", 0.3396], ["Cu", "1b", 0, 0, 0.5], ["Al", "2d", "1/3", "2/3", 0.8409], ["O", "3e", 0.5, 0, 0], ["O", "6i", 0.1701, 0.8299, 0.6707]], "relaxed_in": "r²SCAN", "starting_structure": "a calculated one from the Alexandria database"}, "values": {"band_gap_eV": 2.45, "gap_type": "indirect", "least_direct_gap_eV": 2.65}, "ground_state": {"method": "r²SCAN", "program": "dft", "energy_above_hull_meV_per_atom": 45, "band_gap_eV": 1.06, "magnetic_order": "antiferromagnetic"}, "notes_on_the_results": {"notes": ["The remaining notes are on the crystal's structure and ground state.", "A non-collinear magnetic order, of which none was calculated, is likely to be lower."]}, "run_times": {"this_property": ["HSE06 single point with band energies (30 atoms, 24 k-points, bands at 5 k-points, spin-polarised): 64 s on 16 vCPUs (AMD EPYC)."]}}